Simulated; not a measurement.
{"formula": "Na2SrAl4Si4O16", "space_group": "Iba2", "property": "effective masses", "method": {"name": "r²SCAN without spin–orbit coupling or phonons, as the bare bands' conductivity masses, averaged over each edge's carriers at 300 K", "program": "The DFT code and BoltzTraP2 26.3.1", "known_error": "We have no test on bands as narrow as its holes', whose masses depend strongly on the functional, and whose real carriers often hop as small polarons, while in our tests the electrons' masses of 12 semiconductors were 8% off HSE06's."}, "notes": ["A carrier's mass is the harmonic mean over directions.", "The distance to the next band is the least at one k-point, among the states within 0.1 eV of the edge.", "A density-of-states mass gives the effective density of states at 300 K, and can lie under the conductivity mass where a band isn't parabolic.", "The remaining notes are on the crystal's structure and ground state.", "The gap in r²SCAN is typically 20 to 30% too narrow, by our tests."], "structure": {"cell": {"a": 8.416, "b": 9.863, "c": 16.753}, "sites": [["Na", "8c", 0.0385, 0.177, 0], ["Sr", "4a", 0, 0, 0.2503], ["Al", "8c", 0.0692, 0.3078, 0.3411], ["Al", "8c", 0.2232, 0.4527, 0.0936], ["Si", "8c", 0.0758, 0.2998, 0.6585], ["Si", "8c", 0.237, 0.4475, 0.9062], ["O", "8c", 0.0028, 0.2799, 0.7464], ["O", "8c", 0.0529, 0.354, 0.0939], ["O", "8c", 0.0779, 0.357, 0.9083], ["O", "8c", 0.1143, 0.1427, 0.3735], ["O", "8c", 0.1197, 0.1458, 0.6305], ["O", "8c", 0.2169, 0.0038, 0.4964], ["O", "8c", 0.2249, 0.405, 0.6567], ["O", "8c", 0.2265, 0.4235, 0.3459]], "relaxed_in": "r²SCAN", "starting_structure": "a measured one from the Crystallography Open Database"}, "values": {"electron_mass_mₑ": 0.49, "electron_masses_by_direction_mₑ": {"along b": 0.48, "along c": 0.49, "along a": 0.5}, "electron_density_of_states_mass_mₑ": 0.48, "effective_density_of_conduction_states_at_300_K_per_cm3": 8.4e+18, "conduction_bottom_at": "Γ", "distance_to_the_next_conduction_band_eV": 1.91, "hole_mass_mₑ": 9.2, "hole_masses_by_direction_mₑ": {"along a": 7.6, "along c": 8.0, "along b": 15}, "hole_density_of_states_mass_mₑ": 7.2, "effective_density_of_valence_states_at_300_K_per_cm3": 4.8e+20, "valence_top_at": "Γ", "distance_to_the_next_valence_band_eV": 0.0}, "ground_state": {"method": "r²SCAN", "program": "dft", "energy_above_hull_meV_per_atom": 0, "magnetic_order": "none"}, "run_times": {"this_property": ["r²SCAN single point with band energies, 5 runs (54 atoms, 16 k-points): from 22 s (bands at 18 k-points) to 4.1 min (bands at 320 k-points) on 16 vCPUs (AMD EPYC), summing to 11 min.", "BoltzTraP2, band interpolation and Boltzmann transport (54 atoms, 16 bands, 172 irreducible k-points): 6 s on 4 vCPUs (AMD EPYC).", "Together these used 2.9 vCPU-hours."]}}